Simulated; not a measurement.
{"formula": "AgCuSnF6", "space_group": "P-31c", "property": "electric field gradients and quadrupole couplings", "method": {"name": "r²SCAN", "program": "dft", "known_error": "In our tests on 74 crystals, none a known magnet or with a U, 83 quadrupole couplings lay typically 10% from the measured ones, but small ones can be far off, and in four salts with nearly degenerate d orbitals Fe's Mössbauer splittings were mostly 1.6 to 3 times too large."}, "notes": ["The gradients are for atoms at rest. Vzz is the tensor's principal value of largest size. A coupling is the size of eQVzz/h, for the isotope's tabulated quadrupole moment Q (Stone, IAEA, INDC(NDS)-0833, 2021).", "Spin–orbit coupling is left out, which can move the gradients at and beside Sn. In our tests it moved some heavy elements' by next to nothing, and Bi's in Bi₂Se₃ by over half.", "The gradients are those of the magnetic state, whose order, uneven filling of the orbitals or slight distortion can give a site a gradient or an asymmetry that the structure's symmetry forbids. Where it makes a site's atoms differ, the largest is given. An NQR line leaves out the hyperfine field of that order, which would split it.", "The remaining notes are on the crystal's structure and ground state.", "Without a U, r²SCAN can turn an insulating oxide or halide with moments into a metal.", "r²SCAN can give a metal moments that are too large, or that the real one lacks, and can choose the wrong order."], "caution": "Some of these results are doubtful; see the notes after them.", "structure": {"cell": {"a": 5.628, "c": 9.811}, "sites": [["Ag", "2b", 0, 0, 0], ["Cu", "2c", "1/3", "2/3", 0.25], ["Sn", "2d", "2/3", "1/3", 0.25], ["F", "12i", 0.0307, 0.3803, 0.6384]], "relaxed_in": "r²SCAN", "starting_structure": "a calculated one from the Alexandria database"}, "values": {"sites": {"Ag": {"Vzz_1e21_V_per_m2": 1.11, "asymmetry": 0.0}, "Cu": {"Vzz_1e21_V_per_m2": 1.84, "asymmetry": 0.0, "Vzz_axis": "along c", "isotope": "63Cu", "quadrupole_coupling_size_MHz": 9.81, "highest_NQR_line_MHz": 4.9}, "Sn": {"Vzz_1e21_V_per_m2": 2.96, "asymmetry": 0.0}, "F": {"Vzz_1e21_V_per_m2": 10.2, "asymmetry": 0.6}}}, "ground_state": {"method": "r²SCAN", "program": "dft", "energy_above_hull_meV_per_atom": 120, "magnetic_order": "ferromagnetic", "kind_of_order_is_decided_in_this_method": false}, "notes_on_the_results": {"notes": ["By Löwdin's projections, Cu's d orbitals hold 9.89 electrons, and dxy + dx²−y² − (dxz + dyz)/2 − dz² is 0.00, with z along the axis of Vzz. These counts move charge from anions to cations, so they compare only between sites with like neighbours, and to about 0.03 electron. A positive imbalance makes Vzz more positive, but uneven p orbitals, which aren't counted, often outweigh it.", "At Ag, Sn and F, a coarser mesh of k-points may change the gradient by up to a quarter, or by 0.04 × 10²¹ V/m² where it is small.", "The remaining notes are on the crystal's structure and ground state.", "The magnetic order is undecided, since the lowest states are too close to rank with confidence."]}, "run_times": {"this_property": ["r²SCAN single point with electric field gradients, 2 runs (18 atoms, spin-polarised): 41 s (405 k-points) and 78 s (1,008 k-points) on 16 vCPUs (AMD EPYC).", "r²SCAN single point (18 atoms, 405 k-points, spin-polarised): 62 s on 16 vCPUs (AMD EPYC).", "Together these used 48 vCPU-minutes."]}}